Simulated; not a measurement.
{"formula": "AlSBr", "space_group": "Pca2_1", "property": "relaxed structure and formation energy", "method": {"name": "r²SCAN+rVV10", "program": "dft", "known_error": "On layered crystals in our tests, it missed measured formation enthalpies by 0.08 eV per atom and volumes by 1.9% on average. Its competing phases and elements may have used any of our builds. Put on one zero, their energies agreed within 0.13 meV per atom in nine of ten, but about one magnetic run in fifty ended in another state."}, "notes": ["The hull is built from a list of measured and predicted phases of these elements, in the same method. Most of those were relaxed by a learned potential and then loosely by DFT, which in a few left the potential's cell as it was.", "The formation energy is relative to fcc Al, orthorhombic S₈ and solid Br₂.", "Our list of phases has no other structure of this formula, so none was compared.", "The gap in r²SCAN+rVV10 is typically 20 to 30% too narrow, by our tests."], "caution": "Some of these results are doubtful; see the notes after them.", "structure": {"cell": {"a": 6.411, "b": 8.178, "c": 6.022}, "sites": [["Al", "4a", 0.0811, 0.1233, 0], ["S", "4a", 0.0811, 0.1095, 0.3804], ["Br", "4a", 0.0554, 0.6397, 0.3839]], "relaxed_in": "r²SCAN+rVV10", "before_relaxation": {"source": "a calculated one, made by putting other elements into a structure from the Materials Project or the Crystallography Open Database and relaxing it with the learned potential PET-OMat", "space_group": "Pca2_1", "cell": {"a": 6.593, "b": 9.647, "c": 6.081}, "sites": [["Al", "4a", 0.0837, 0.1054, 0], ["S", "4a", 0.0854, 0.0888, 0.3788], ["Br", "4a", 0.0378, 0.6864, 0.3939]]}}, "values": {"formation_energy_eV_per_atom": -1.262, "energy_above_hull_meV_per_atom": 0, "cohesive_energy_eV_per_atom": 4.03, "band_gap_eV": 4.3, "gap_is_direct": false, "least_direct_gap_eV": 4.39, "density_g_per_cm3": 2.92, "volume_Å3_per_atom": 26.31, "magnetic_order": "none", "dimensions_of_bonding": 2, "is_polar": true, "nearest_neighbours_Å": {"Al–Br": 2.24, "Al–S": 2.29}, "neighbours": {"Al": "1 Br at 2.24 Å and 3 S at 2.29 Å [AlBrS₃ tetrahedron, angles 106 to 116°]", "S": "3 Al at 2.29 Å", "Br": "1 Al at 2.24 Å"}, "shortest_distances_of_other_pairs_Å": {"Al–Al": 3.71}, "lowest_mixture_of_other_formulas": [{"formula": "Al2S3", "space_group": "I4_1/amd", "share_of_atoms": 0.556, "formation_energy_eV_per_atom": -1.26, "structure_is_from": "the Materials Project"}, {"formula": "AlBr3", "space_group": "C2/m", "share_of_atoms": 0.444, "formation_energy_eV_per_atom": -1.246, "structure_is_by_analogy": true}], "energy_above_that_mixture_meV_per_atom": -9}, "notes_on_the_results": {"notes": ["DFT reaches this structure both by itself and after a learned potential has taken the relaxation's first steps. No distortion of lower symmetry was looked for, except any that an order of spins or orbitals brings, so the crystal may be unstable against one.", "The crystal's relaxation moved far from the starting structure.", "Through its 3 S and 1 Br, Al shares corners with 6 Al (Al–S–Al 108 to 112°).", "The strongest bonds, judged by their lengths, form layers, and the shortest contact between those is Br–Br at 3.85 Å.", "The AlBr₃ in the mixture lies 26 meV per atom below a measured form, which is in space group P2_1/c (COD 1557154).", "No moments survive from a start with parallel spins.", "The band gap is indirect, from a point near k = (0.27, 0.5, 0) to a point near k = (0, 0.02, 0.4). The least direct gap lies at a point near k = (0, 0.46, 0.42). Here k is in the reciprocal axes of the conventional cell."]}, "run_times": {"relaxation_and_ground_state": ["The learned potential PET-MAD, first guess at the structure, which DFT may not use (12 atoms): 12 s on 4 vCPUs (AMD EPYC).", "r²SCAN+rVV10 single point, 2 runs (12 atoms, spin-polarised): 14 s (24 k-points) and 15 s (36 k-points) on 4 vCPUs (Intel Xeon).", "r²SCAN+rVV10 relaxation, 3 runs (12 atoms): from 4 s (36 k-points, 2 steps) to 10 s (36 k-points, 8 steps) on 16 vCPUs (AMD EPYC), summing to 22 s.", "r²SCAN+rVV10 relaxation, 2 runs (12 atoms): 15 s (24 k-points, 4 steps) and 16 s (18 k-points, 7 steps) on 4 vCPUs (Intel Xeon).", "r²SCAN+rVV10 single point with band energies, 2 runs (12 atoms, 36 k-points): 7 s (bands at 56 k-points) and 9 s (bands at 57 k-points) on 16 vCPUs (AMD EPYC).", "r²SCAN+rVV10 single point with band energies, 2 runs (12 atoms, 36 k-points): 16 s (bands at 15 k-points) and 17 s (bands at 30 k-points) on 4 vCPUs.", "Together these used 17 vCPU-minutes."]}}